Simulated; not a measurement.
{"formula": "Tl3Mn2PaS6", "space_group": "C2/m", "property": "refractive index and optical absorption", "method": {"name": "r²SCAN by independent particles, moved to HSE06's gap, without excitons, local fields, phonons or spin–orbit coupling", "program": "dft", "known_error": "We have no test on magnets, and in our tests on 54 other crystals with direct gaps over 1.2 eV, it missed the refractive index measured below the gap by 3% on average."}, "notes": ["In a magnet one shift for all transitions is crude, and those within an ion's own shell, which colour many such crystals, are missing. If p, d or f levels of Tl and Pa form a band edge, spin–orbit coupling mixes them, which can brighten a weak or forbidden transition, though not one that parity forbids, and can shrink the spread between polarisations. r²SCAN misplaces the f levels of Pa, so the transitions from or to them are unreliable.", "Spin–orbit coupling, which is left out, narrows the band gap by an estimated 0.12 eV, and may move the onsets by as much.", "The onsets share the error of HSE06's gap. In our tests on 44 magnetic insulators of 3d metals, HSE06 missed the measured gap, mostly an edge of absorption, by 0.7 eV on average, and was usually too wide.", "The remaining notes are on the crystal's structure and ground state.", "Few compounds of Pa have been made, so a missing competing phase is likelier than usual.", "With spin–orbit coupling a gap in r²SCAN is usually too narrow, so it needn't be nearer the real one than the gap without.", "r²SCAN can choose the wrong magnetic order, or give one to a crystal that really has none."], "caution": "Some of these results are doubtful; see the notes after them.", "structure": {"cell": {"a": 6.608, "b": 11.452, "c": 7.869, "beta": 106.23}, "sites": [["Tl", "2a", 0, 0, 0], ["Tl", "4g", 0, 0.333, 0], ["Mn", "4h", 0, 0.1665, 0.5], ["Pa", "2d", 0, 0.5, 0.5], ["S", "4i", 0.227, 0, 0.6914], ["S", "8j", 0.2321, 0.3317, 0.6907]], "relaxed_in": "r²SCAN", "starting_structure": "a calculated one from the Alexandria database"}, "values": {"refractive_index_at_long_wavelengths": 2.9, "electronic_permittivity": 8.39, "refractive_index_at_589_nm": 3.73, "refractive_index_at_589_nm_by_polarisation": {"nearly perpendicular to the bc plane": 3.56, "along b": 3.57, "at 4° from c": 4.04}, "birefringence_at_long_wavelengths": 0.099, "birefringence_at_589_nm": 0.486, "abbe_number": null, "onset_of_direct_absorption_at_1_per_μm_eV": 1.97, "onset_above_band_gap_eV": 0.1, "onset_of_direct_absorption_at_10_per_μm_eV": 2.18, "direct_absorption_at_589_nm_per_μm": 5.3, "efficiency_of_an_ideal_solar_cell_0.5_μm_thick_by_direct_absorption_percent": 22.2}, "ground_state": {"method": "r²SCAN", "program": "dft", "energy_above_hull_meV_per_atom": 0, "magnetic_order": "antiferromagnetic"}, "notes_on_the_results": {"notes": ["Every transition is moved up by 0.65 eV, which makes the least direct gap 1.89 eV, as in HSE06. The band gap in HSE06 is 1.87 eV, and without phonons nothing is absorbed between the two.", "The transition across r²SCAN's least direct gap is weak: its Kane energy 2|p|²/m is 0.09 eV, as a mean over polarisations. The first transition at that point whose mean Kane energy is 1 eV or more lies 1.96 eV higher.", "Some polarisation reaches 1 per μm at 1.94 eV, and at 2.08 eV all of them do, a spread of 0.13 eV. The first polarisation lies at 44° from a and the last at 21° from a, 65° apart.", "Up to 9 eV, the mean ε₂, smoothed by 0.1 eV, has peaks of 6.6 at 2.6 eV and 12 at 5.6 eV.", "Light of 589 nm lies above the direct gap, so the index there is the real part of a complex one, which we haven't tested and which can change fast with the wavelength. The mean index rises by 0.1098 from 656 to 486 nm, for an Abbe number of 24.9, which doesn't count, since the crystal absorbs at or near those wavelengths.", "Sunlight (AM1.5G) offers 17.7 mA/cm² above the band gap of 1.87 eV, of which a film 500 nm thick on a mirror, with no reflection at its front, absorbs 15.4. With only the radiative loss of a perfect absorber with that gap, a film's efficiency would be 22.2%.", "The remaining notes are on the crystal's structure and ground state.", "Without a U, the gap in r²SCAN of a compound with moments on an open d shell can be several times too narrow."]}, "run_times": {"this_property": ["HSE06 single point with band energies (24 atoms, 20 k-points, bands at 6 k-points, spin-polarised): 9.7 min on 32 vCPUs (Intel Xeon).", "r²SCAN single point with independent-particle optics, 2 runs (24 atoms, 80 k-points, spin-polarised): 82 s (1 k-point for the optics, 80 empty bands) and 20 min (149 empty bands, k·p interpolation between the k-points) on 16 vCPUs.", "Together these used 11 vCPU-hours."]}}